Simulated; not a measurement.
{"formula": "Co2GaAl", "space_group": "P4/mmm", "property": "phonon-limited electrical resistivity", "method": {"name": "An attempt at harmonic phonons and their coupling to the electrons by linear response in r²SCAN, without spin–orbit coupling, and then at the Boltzmann equation, whose result our own script scales to the converged plasma energy", "program": "dft", "known_error": "In our tests it gave 0.35 to 1.6 times the measured resistivities of 37 compounds, and typically 0.85 times."}, "notes": ["Ga and Al are ordered here on sites with like surroundings, over which a real sample may mix them at random. The resistivity is the ordered model's. Scattering by disorder is left out, and can far outweigh the phonons', so the disordered alloy's may be many times higher.", "The remaining notes are on the crystal's structure and ground state.", "r²SCAN can give a metal moments that are too large, or that the real one lacks, and can choose the wrong order."], "caution": "Some of these results are doubtful; see the notes after them.", "values": {"resistivity_300K_microohm_cm": null}, "structure": {"cell": {"a": 2.868, "c": 5.591}, "sites": [["Co", "2g", 0, 0, 0.2491], ["Ga", "1c", 0.5, 0.5, 0], ["Al", "1d", 0.5, 0.5, 0.5]], "relaxed_in": "r²SCAN", "starting_structure": "a calculated one from the Materials Project"}, "ground_state": {"method": "r²SCAN", "program": "dft", "energy_above_hull_meV_per_atom": 0, "magnetic_order": "antiferromagnetic"}, "notes_on_the_results": {"notes": ["No value is given. The ground state has moments, which a run in PBEsol didn't keep, and this calculation is of the crystal without them.", "The run's numbers follow all the same. They may be far off.", "The DFT code relaxed the crystal again in r²SCAN, where its volume is 1.1% smaller and its cell's proportions change by 2%. Linear response gave its harmonic phonons and their coupling to the electrons, on a mesh that stands for a supercell 11 Å wide. The electrons' smearing of 0.4 eV, with which the phonons were calculated, can hide a weak charge-density wave. For the sums over the Fermi surface, the phonons and their coupling were interpolated onto a much denser mesh.", "By the Boltzmann equation, phonons give a perfect crystal 5.07 μΩ cm at 300 K, as the inverse of its mean conductivity. It is 4.67 in the plane of a and b, and 6.12 along c.", "Carriers, in r²SCAN: a plasma energy of 3.91 eV, 0.36 states per eV per atom at the Fermi level, and a root mean square speed of 0.43 × 10⁶ m/s. The plasma energy is a root mean square over directions. It is 4.07 in the plane of a and b, and 3.56 along c.", "Scattering: λ = 0.08, and λ_tr = 0.07 with each collision counted by how much it turns the current. Half of λ_tr comes from phonons under 26.7 meV. The lifetime, by Drude's formula, is 63.3 fs.", "In μΩ cm, the resistivity is 1207 λ_tr over the square of the plasma energy in eV, times 0.91 for how fully 300 K excites the phonons, and times 0.98 for the rest: the current favours the states that scatter least, and the bands change within kT of the Fermi level. With only the temperature and the phonons' excitation changed, as in Ziman's formula, it rises by 0.397% per K at 300 K, and falls to 0.48 μΩ cm at 77 K, where that formula errs high. Half of the resistivity at 77 K comes from phonons under 23.2 meV.", "The mean free path, weighted by the current, is 51.6 nm. A square wire 8 nm wide along a, the best of three directions at right angles, would have 34.5 μΩ cm, if its walls scatter every electron diffusely. Wires in other directions may differ: in our two tests on cubic metals, they gave up to 7% more in NiAl, and about twice as much in ReO₃.", "By Drude's formula, the resistivity is scaled from the plasma energy on the Fermi surface's mesh to the converged one. The mean free path isn't scaled, and its change with the mesh isn't given. With an eighth of the points on the mesh for the Fermi surface, the resistivity comes out within 1%, and the wire's differs by under 1%. The full mesh's density of states is within 3% of the converged one. The phonons' own mesh wasn't refined."]}, "run_times": {"this_property": ["r²SCAN single point (4 atoms, 192 k-points): 5 s on 4 vCPUs (Intel Xeon).", "r²SCAN relaxation (4 atoms, 810 k-points, 6 steps): 14 s on 4 vCPUs (Intel Xeon).", "r²SCAN relaxation (4 atoms, 4,624 k-points, 3 steps): 4 s on 16 vCPUs (AMD EPYC).", "r²SCAN DFPT electron–phonon coupling with its ground state, Boltzmann resistivity and Eliashberg equations (4 atoms, 864 k-points, 32-point q-mesh, 16,384-point fine k- and q-mesh): 13 min on 16 vCPUs (Intel Xeon).", "Together these used 3.4 vCPU-hours."]}}